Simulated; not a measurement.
{"formula": "ZnS", "space_group": "P6_3mc", "property": "second-order optical susceptibility", "method": {"name": "r²SCAN perturbation theory to third order, for the electrons at low frequency with the ions held", "program": "The DFT code, with our own scripts for the figures over directions", "known_error": "In our tests on 17 crystals with gaps over 1.5 eV in r²SCAN, a main entry was typically 15% from the one measured with infrared light and at worst 3 times it, in NaNO₂, and small entries were far rougher."}, "notes": ["The response has local fields but no excitons, and keeps r²SCAN's own gap, which is about 2.7 eV on its k-mesh, though a mesh can miss the band edges.", "d is half of χ⁽²⁾, in Voigt's notation with x along a and z along c. Symmetry, and Kleinman's at low frequency, gives the entries that aren't listed, and all change sign in the inverted crystal.", "A powder's d is Kurtz and Perry's root mean square over orientations, which ignores phase matching. The largest d is a size, without its sign.", "The remaining notes are on the crystal's structure and ground state.", "The gap in r²SCAN is typically 20 to 30% too narrow, by our tests."], "values": {"powder_d_pm_per_V": 6.18, "largest_d_with_pump_and_harmonic_polarised_alike_pm_per_V": 11.5, "light_polarised_for_that_d": "along c", "d_pm_per_V": {"d33": 11.5, "d31": -5.6}, "refractive_indices_for_light_polarised": {"across c": 2.329, "along c": 2.331}, "miller_ratio_pm_per_V": 0.071}, "measured": ["Measured on ZnS (wurtzite, P63mc): refractive index 2.26 (at 2000 nm, in the basal plane).", "Measured on ZnS (wurtzite, P63mc): refractive index 2.35 (single crystal, at 671 nm, along c, artificial crystals, microscope).", "Measured on ZnS (wurtzite, P63mc): refractive index 2.36 (at 589 nm, in the basal plane).", "Measured on ZnS (phase not stated): refractive index 2.356 (single crystal, at 589.3 nm, in the basal plane, uniaxial (hexagonal) form).", "Measured on ZnS (hexagonal, P63mc): refractive index 2.36 (at 633 nm, along c)."], "structure": {"cell": {"a": 3.811, "c": 62.244}, "sites": [["Zn", "2a", 0, 0, 0], ["Zn", "2a", 0, 0, 0.15], ["Zn", "2a", 0, 0, 0.2999], ["Zn", "2b", "1/3", "2/3", 0.05], ["Zn", "2b", "1/3", "2/3", 0.1999], ["Zn", "2b", "1/3", "2/3", 0.3499], ["Zn", "2b", "1/3", "2/3", 0.45], ["Zn", "2b", "1/3", "2/3", 0.6], ["Zn", "2b", "1/3", "2/3", 0.7499], ["Zn", "2b", "1/3", "2/3", 0.9], ["S", "2a", 0, 0, 0.0375], ["S", "2a", 0, 0, 0.1874], ["S", "2a", 0, 0, 0.3374], ["S", "2b", "1/3", "2/3", 0.0875], ["S", "2b", "1/3", "2/3", 0.2374], ["S", "2b", "1/3", "2/3", 0.3874], ["S", "2b", "1/3", "2/3", 0.4875], ["S", "2b", "1/3", "2/3", 0.6375], ["S", "2b", "1/3", "2/3", 0.7874], ["S", "2b", "1/3", "2/3", 0.9375]], "relaxed_in": "r²SCAN", "starting_structure": "a calculated one from the Materials Project"}, "ground_state": {"method": "r²SCAN", "program": "dft", "energy_above_hull_meV_per_atom": 0, "magnetic_order": "none"}, "notes_on_the_results": {"notes": ["Miller's ratio is the powder's d over the cube of the mean linear susceptibility. The run bounds its own numerical error at 0.02 pm/V in an entry of d."]}, "run_times": {"this_property": ["r²SCAN DFPT Raman tensors and χ⁽²⁾ with their ground state (40 atoms, 36 k-points, 121-point k-mesh for the density and further k-points of its own for the field's response): 15 min on 16 vCPUs (AMD EPYC)."]}}